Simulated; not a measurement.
{"material": "amorphous SiO₂/largely crystalline HfO₂ with an oxide layer of P", "family": "dipole layers between amorphous silica and largely crystalline hafnia", "design": {"dopant": "P", "codopant": null, "share": 50}, "added_cations_1e14_per_cm2": {"P": 7.26}, "method": "Learned potentials made this structure. NEP89 quenched the two films, and PET-MAD relaxed them, and then, with every mass set to 25 u, melted the middle of the stack at 5000 K, held it at 3200 K for 4.5 ps, cooled it to 1400 K in 9 ps and then to 100 K, and relaxed it. r²SCAN at 500 eV (PAW, Γ point, dipole correction) then relaxed it for up to 12 steps, towards 0.12 eV/Å. Atoms tagged 0 stayed where the potentials put them, and those tagged 2 moved as one body. The undoped stacks' and crystalline oxides' values were calculated beforehand in the DFT code, with the same PAW files. A threshold shift is the vacuum step of a blank, which is the same stack with a layer of HfO₂, less this stack's. In trials with P alone, no chain of bonds joined the silica to the hafnia in 3 of 16 cells. The shift of such a cell is that of two separate faces with the oxide between them, and not of a bonded gate stack.", "check_against_measurements": "This method missed its check: for six elements, differences between mean shifts were 0.32 V off, where 0.25 was allowed and predicting no change gives 0.44. That supports a large change's direction, and not its size. The other quantities are unchecked. No measured shift was compared for P.", "limits": "There is no silicon channel, gate metal or fixed charge, and the layer was put at the interface by hand. The potentials have no explicit long-range electrostatics. PET-MAD's energies favour large dipoles more than r²SCAN's do, so it probably exaggerates differences between layers. The slab's free faces can set its gap. The melt's height is fixed by an assumed volume for each oxide, which the added thickness mostly repeats.", "note": "This is one small glass. Its step scatters from glass to glass by 0.6 to 1.2 V, depending on the layer, so only the mean of many is a prediction. A state's shares are as the DFT code divides it among the atoms, and another division would give other shares.", "zero_of_the_shifts": "The blank only adds HfO₂ to HfO₂, which should shift nothing, yet its vacuum step lies 0.26 ± 0.05 V from that of the stack with no layer, for an unknown cause. So the zero of these shifts is unsure by about that much, and those from the blank were mostly more negative than the measured ones.", "threshold_shift_of_all_cells_V": {"mean": -0.386, "standard_error": 0.126, "cells": 123, "mean_from_the_stack_with_no_layer": -0.117}, "r2SCAN": {"vacuum_step_hafnia_less_silica_eV": -2.142, "slab_gap_eV": 4.084, "highest_filled_state_shares": {"O": 0.93, "Si": 0.0, "Hf": 0.01, "P": 0.06}, "lowest_empty_state_shares": {"O": 0.42, "Si": 0.0, "Hf": 0.58, "P": 0.0}, "threshold_shift_V": 1.051, "largest_force_left_eV_per_angstrom": 0.093, "dopants": {"P": {"effective_coordination_number": 3.85, "oxygen_bond_angstrom": 1.533, "share_of_its_oxygens_on_Si": 0.14, "share_of_its_oxygens_on_Hf": 0.61}}, "Si_O_Si_bridges": 46, "oxygens_on_one_Si": 4, "O_O_bonds": 0}, "structure_from_the_learned_potentials": {"cell_angstrom": [10.5, 10.5, 31.0], "elements": "O O O Si O O Si Si O O O O O O Si O O Si Si O O O Si O O Si Si Si Si O O O Si Si O O O O O O O O O Si O Si O O O O O O Si Si Si O Si O Si O Si O O Si O Si Si O O O O O O O Hf Hf O O O Hf O O O Hf O Hf Hf O O O O Hf O Hf O O Hf O Hf O Hf O O Hf O Hf O O O O O O Hf O O O O Hf Hf Hf O O O O O Hf O Hf O O O Hf Hf Hf O O Hf O Hf O O O O O P O O O O P P O O O P O O O O O O O O O P P O O O P O P", "tags": "0101010001001100011110011111000000101000011100110011001110000000111100112121111221111222211111112111122221221222211122112221111212112112212211211111111111111111111111111111", "positions_angstrom": [[1.491, 1.993, 9.074], [2.164, 4.356, 10.342], [9.067, 2.102, 5.568], [4.702, 9.032, 11.93], [9.126, 8.83, 7.725], [2.042, 6.039, 12.469], [10.117, 4.784, 8.449], [3.852, 3.66, 6.737], [1.049, 8.034, 7.792], [4.968, 8.522, 10.42], [8.272, 7.332, 5.725], [5.706, 0.946, 8.295], [7.274, 2.166, 9.994], [0.33, 10.143, 9.234], [5.2, 6.271, 7.351], [8.322, 10.027, 5.53], [3.523, 3.583, 8.297], [0.582, 1.003, 10.044], [2.017, 4.553, 11.945], [0.541, 4.006, 12.31], [8.72, 8.813, 11.991], [2.605, 4.09, 5.824], [10.39, 8.672, 8.728], [1.225, 0.587, 11.486], [9.496, 6.227, 12.073], [8.362, 2.151, 11.205], [7.561, 9.917, 11.683], [9.712, 4.671, 11.622], [1.323, 4.971, 6.199], [8.034, 4.657, 5.922], [4.728, 7.453, 6.345], [4.507, 6.543, 8.799], [7.152, 0.854, 9.046], [3.943, 8.838, 6.641], [2.558, 7.58, 10.329], [4.949, 4.838, 6.647], [9.977, 4.747, 10.02], [9.481, 3.463, 7.745], [6.614, 1.457, 5.849], [8.233, 0.871, 7.827], [0.058, 4.29, 5.459], [7.348, 10.076, 10.05], [2.898, 1.766, 13.138], [3.872, 7.877, 9.433], [1.112, 4.947, 7.827], [1.286, 8.006, 6.18], [9.756, 1.802, 10.43], [3.588, 2.282, 10.713], [4.82, 10.1, 6.214], [6.773, 6.34, 7.612], [8.509, 3.615, 11.885], [10.022, 7.738, 9.978], [9.26, 3.594, 6.128], [5.319, 1.043, 6.704], [2.68, 3.045, 9.549], [0.282, 1.332, 17.643], [2.318, 0.346, 12.623], [9.29, 6.03, 7.81], [9.034, 8.709, 6.101], [0.013, 8.662, 5.451], [8.076, 6.075, 6.728], [2.578, 8.879, 5.791], [1.52, 6.485, 5.702], [8.101, 0.973, 6.204], [6.178, 9.444, 12.442], [2.307, 7.505, 11.939], [9.873, 7.746, 11.594], [0.848, 8.217, 12.178], [3.565, 8.89, 8.22], [4.25, 2.17, 6.308], [3.633, 10.244, 11.927], [8.044, 0.89, 12.196], [6.952, 5.483, 24.842], [7.467, 3.955, 21.757], [4.24, 5.72, 24.942], [6.709, 9.056, 16.735], [0.504, 3.674, 15.335], [0.744, 10.109, 21.581], [10.453, 7.59, 21.584], [4.357, 1.817, 24.982], [8.264, 0.368, 24.984], [2.369, 9.03, 16.25], [3.462, 5.535, 19.34], [9.166, 6.283, 21.113], [8.626, 6.076, 16.365], [7.022, 7.41, 24.156], [1.458, 3.676, 23.373], [5.319, 7.433, 25.375], [0.038, 3.6, 24.961], [0.021, 4.053, 17.802], [5.993, 8.437, 18.638], [9.52, 10.222, 17.91], [2.005, 5.268, 16.758], [3.021, 2.472, 20.434], [8.392, 1.449, 22.628], [2.17, 2.921, 17.176], [9.615, 9.19, 24.777], [2.565, 4.022, 21.687], [3.83, 5.627, 21.328], [2.603, 7.094, 21.84], [6.055, 8.789, 20.713], [8.081, 8.168, 25.549], [8.367, 6.293, 23.011], [9.23, 5.22, 24.536], [5.748, 2.066, 23.549], [1.962, 6.614, 18.337], [2.771, 2.226, 23.9], [4.951, 5.507, 23.127], [1.223, 2.912, 19.658], [2.386, 5.132, 24.379], [3.035, 0.109, 25.141], [8.54, 9.124, 23.067], [6.442, 3.988, 23.394], [7.762, 0.125, 17.167], [3.297, 9.431, 22.866], [4.203, 9.507, 20.063], [10.314, 6.88, 25.022], [4.23, 9.047, 24.611], [5.282, 6.404, 18.542], [3.733, 9.331, 17.986], [4.688, 3.767, 25.456], [5.548, 0.128, 25.102], [8.075, 3.407, 24.44], [6.922, 10.448, 21.318], [0.765, 5.441, 19.753], [9.375, 9.491, 21.081], [8.559, 8.27, 17.454], [9.442, 1.912, 24.318], [2.814, 0.894, 21.428], [0.263, 0.462, 24.929], [2.07, 8.416, 19.168], [8.26, 2.242, 20.807], [6.884, 0.227, 23.476], [2.42, 9.13, 21.04], [5.372, 2.278, 12.536], [2.934, 7.46, 24.837], [1.744, 0.33, 23.408], [9.991, 8.962, 19.317], [1.35, 6.937, 23.63], [5.855, 8.881, 23.208], [0.418, 2.011, 22.848], [0.102, 5.225, 22.868], [0.892, 8.906, 23.745], [5.365, 6.772, 20.606], [0.268, 4.048, 19.356], [4.899, 3.616, 20.864], [1.714, 10.012, 13.932], [0.027, 9.818, 15.905], [4.353, 2.479, 18.851], [7.231, 6.422, 15.538], [1.738, 1.435, 17.302], [6.692, 2.276, 19.6], [3.714, 7.941, 12.678], [0.146, 6.95, 17.493], [5.532, 3.243, 19.456], [7.286, 7.92, 15.117], [9.473, 3.831, 20.132], [5.974, 4.48, 18.701], [8.696, 6.202, 18.932], [7.895, 7.882, 20.841], [2.613, 0.672, 18.277], [3.767, 7.319, 17.6], [9.127, 0.75, 19.81], [4.965, 9.934, 16.629], [9.145, 6.86, 17.636], [1.463, 9.947, 15.473], [6.257, 6.569, 16.783], [3.416, 3.975, 12.562], [1.975, 0.935, 15.841], [3.979, 2.548, 12.248], [6.974, 5.393, 14.555], [1.138, 4.048, 16.578]]}, "structure_after_r2SCAN": {"cell_angstrom": [10.5, 10.5, 31.0], "elements": "O O O Si O O Si Si O O O O O O Si O O Si Si O O O Si O O Si Si Si Si O O O Si Si O O O O O O O O O Si O Si O O O O O O Si Si Si O Si O Si O Si O O Si O Si Si O O O O O O O Hf Hf O O O Hf O O O Hf O Hf Hf O O O O Hf O Hf O O Hf O Hf O Hf O O Hf O Hf O O O O O O Hf O O O O Hf Hf Hf O O O O O Hf O Hf O O O Hf Hf Hf O O Hf O Hf O O O O O P O O O O P P O O O P O O O O O O O O O P P O O O P O P", "tags": "0101010001001100011110011111000000101000011100110011001110000000111100112121111221111222211111112111122221221222211122112221111212112112212211211111111111111111111111111111", "positions_angstrom": [[1.491, 1.993, 9.074], [2.129, 4.382, 10.302], [9.067, 2.102, 5.568], [4.718, 9.059, 11.892], [9.126, 8.83, 7.725], [2.013, 6.127, 12.397], [10.117, 4.784, 8.449], [3.852, 3.66, 6.737], [1.049, 8.034, 7.792], [5.0, 8.469, 10.424], [8.272, 7.332, 5.725], [5.706, 0.946, 8.295], [7.292, 2.173, 9.986], [0.343, 10.128, 9.289], [5.2, 6.271, 7.351], [8.322, 10.027, 5.53], [3.523, 3.583, 8.297], [0.59, 1.018, 10.046], [2.03, 4.638, 11.897], [0.589, 4.023, 12.304], [8.707, 8.809, 11.962], [2.605, 4.09, 5.824], [10.39, 8.672, 8.728], [1.34, 0.751, 11.471], [9.544, 6.235, 12.065], [8.36, 2.16, 11.211], [7.565, 9.923, 11.686], [9.742, 4.678, 11.626], [1.323, 4.971, 6.199], [8.034, 4.657, 5.922], [4.728, 7.453, 6.345], [4.507, 6.543, 8.799], [7.152, 0.854, 9.046], [3.943, 8.838, 6.641], [2.55, 7.661, 10.321], [4.949, 4.838, 6.647], [9.969, 4.728, 10.02], [9.481, 3.463, 7.745], [6.614, 1.457, 5.849], [8.233, 0.871, 7.827], [0.058, 4.29, 5.459], [7.336, 10.085, 10.058], [3.21, 1.922, 13.028], [3.879, 7.879, 9.428], [1.112, 4.947, 7.827], [1.286, 8.006, 6.18], [9.755, 1.782, 10.453], [3.696, 2.404, 10.636], [4.82, 10.1, 6.214], [6.773, 6.34, 7.612], [8.55, 3.612, 11.91], [10.036, 7.728, 9.975], [9.26, 3.594, 6.128], [5.319, 1.043, 6.704], [2.661, 3.073, 9.524], [0.827, 2.47, 17.373], [2.528, 0.562, 12.502], [9.29, 6.03, 7.81], [9.034, 8.709, 6.101], [0.013, 8.662, 5.451], [8.076, 6.075, 6.728], [2.578, 8.879, 5.791], [1.52, 6.485, 5.702], [8.101, 0.973, 6.204], [6.178, 9.463, 12.442], [2.272, 7.608, 11.924], [9.875, 7.76, 11.588], [0.82, 8.315, 12.184], [3.565, 8.89, 8.22], [4.25, 2.17, 6.308], [3.743, 10.34, 11.765], [8.03, 0.901, 12.207], [7.584, 6.818, 24.595], [8.101, 5.252, 21.502], [4.872, 7.056, 24.695], [7.244, 10.3, 16.425], [1.018, 5.052, 14.992], [1.408, 11.43, 21.328], [11.087, 8.874, 21.36], [4.989, 3.153, 24.734], [8.896, 1.704, 24.737], [2.7, 9.958, 16.324], [4.051, 6.865, 19.105], [9.793, 7.585, 20.88], [9.143, 7.288, 16.176], [7.654, 8.746, 23.908], [2.09, 5.012, 23.126], [5.95, 8.768, 25.128], [0.67, 4.936, 24.714], [0.598, 5.198, 17.485], [6.51, 9.772, 18.373], [9.999, 11.436, 17.72], [2.627, 6.376, 16.577], [3.664, 3.811, 20.186], [9.028, 2.765, 22.384], [2.675, 3.966, 16.625], [10.246, 10.526, 24.53], [3.2, 5.35, 21.438], [4.442, 6.969, 21.066], [3.242, 8.421, 21.634], [6.686, 10.14, 20.452], [8.712, 9.504, 25.301], [8.999, 7.628, 22.764], [9.862, 6.555, 24.288], [6.379, 3.402, 23.301], [2.547, 7.904, 17.99], [3.403, 3.562, 23.653], [5.582, 6.843, 22.88], [1.924, 4.186, 19.292], [3.018, 6.468, 24.132], [3.667, 1.445, 24.894], [9.171, 10.459, 22.82], [7.074, 5.324, 23.146], [8.244, 1.357, 16.977], [3.934, 10.762, 22.628], [4.823, 10.865, 19.835], [10.945, 8.215, 24.774], [4.862, 10.382, 24.364], [5.877, 7.7, 18.297], [4.358, 10.55, 17.776], [5.319, 5.103, 25.209], [6.18, 1.463, 24.854], [8.707, 4.743, 24.193], [7.432, 11.856, 21.076], [1.333, 6.67, 19.418], [10.073, 10.764, 20.849], [9.029, 9.469, 17.34], [10.073, 3.247, 24.071], [3.446, 2.249, 21.19], [0.894, 1.798, 24.682], [2.748, 9.601, 19.012], [8.803, 3.494, 20.547], [7.516, 1.563, 23.229], [3.08, 10.445, 20.808], [5.583, 2.66, 12.35], [3.565, 8.796, 24.59], [2.376, 1.666, 23.161], [10.645, 10.196, 19.087], [1.982, 8.273, 23.383], [6.487, 10.217, 22.961], [1.049, 3.347, 22.607], [0.719, 6.54, 22.613], [1.524, 10.242, 23.497], [5.979, 8.114, 20.353], [0.882, 5.258, 19.033], [5.54, 4.965, 20.525], [1.976, 10.402, 13.922], [0.375, 10.789, 15.841], [4.936, 3.754, 18.554], [7.817, 7.71, 15.294], [2.254, 2.505, 16.913], [7.31, 3.622, 19.249], [3.653, 8.082, 12.682], [0.667, 8.157, 17.25], [6.121, 4.548, 19.104], [8.003, 9.187, 14.846], [10.12, 4.954, 19.825], [6.515, 5.767, 18.299], [9.25, 7.398, 18.74], [8.52, 9.221, 20.596], [3.211, 1.852, 17.885], [4.389, 8.544, 17.321], [9.68, 1.964, 19.598], [5.45, 11.052, 16.264], [9.671, 8.077, 17.44], [1.809, 10.763, 15.412], [6.813, 7.965, 16.494], [3.502, 4.165, 12.443], [2.36, 1.78, 15.516], [4.163, 2.788, 12.107], [7.506, 6.682, 14.325], [1.696, 5.231, 16.256]]}, "run_times": ["melt and quench of 2 cells with the learned potential PET-MAD, 64 runs (172 atoms): 2,562 to 6,478 s each on 4 vCPUs (AMD EPYC, Intel Xeon).", "r²SCAN relaxation, 127 runs (172 atoms): 106 to 929 s each on 16 vCPUs (AMD EPYC, Intel Xeon).", "HSE06 single point, 4 runs (172 atoms): 365 to 768 s each on 16 vCPUs (AMD EPYC, Intel Xeon)."]}